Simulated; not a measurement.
{"series": "Responses to fields and strains: HfO2 with 1 Sc on cation sites and 1 X on cation sites, in a cell of 32 formula units, stress-free", "what_changes": "the element X", "about": "These values are gathered from the members' own records, and the series may have further members that aren't given here. A pair of members is compared in the methods that have both. The methods disagree on it if two put it in opposite orders, each by more than any stated margin, and it's otherwise too close to tell if one is within that margin. Signs are counted likewise. A percentage is null where the mean size is within the margin. Agreement between methods doesn't show that they're right.", "quantities": [{"quantity": "the polar phase's mean static permittivity", "methods_and_checks": ["DFT, for one domain at 0 K, from structures that the learned potential PET-MAD proposed. Each functional has its own relaxations. Against measurements, the static permittivity of stress-free cells in r²SCAN+rVV10 had errors of −31 to +145% (8 values) in HfO2 and its alloys and −11 to +27% (6 values) in ZrO2 and its alloys."], "members": [{"member": "Nb", "r²SCAN+rVV10": 21.5, "r²SCAN": 22.2, "PBEsol": 22.9, "LDA": 21.6, "HSE06": 21.4}, {"member": "Ta", "r²SCAN+rVV10": 21.3, "r²SCAN": 22.0, "PBEsol": 22.6, "LDA": 21.4, "HSE06": 21.1}, {"member": "V", "r²SCAN+rVV10": 23.7, "r²SCAN": 24.2, "PBEsol": 25.6, "LDA": 25.1, "HSE06": 23.2}, {"member": "P", "r²SCAN+rVV10": 21.3, "r²SCAN": 22.1, "PBEsol": 22.7, "LDA": 21.4, "HSE06": 21.5}], "agreement": {"margin": 0.2, "all methods": {"on_each_member's_sign": {"agree": 4, "disagree": 0}, "on_each_pair's_order": {"agree": 3, "disagree": 0, "too_close_to_tell": 3}}, "r²SCAN against r²SCAN+rVV10": {"on_each_member's_sign": {"agree": 4, "disagree": 0}, "on_each_pair's_order": {"agree": 3, "disagree": 0, "too_close_to_tell": 3}, "mean_difference": 0.675, "mean_absolute_difference_as_percent_of_the_mean_size": 3.1, "mean_absolute_difference_in_changes_between_members_as_percent_of_their_mean_size": 12.2}, "PBEsol against r²SCAN+rVV10": {"on_each_member's_sign": {"agree": 4, "disagree": 0}, "on_each_pair's_order": {"agree": 3, "disagree": 0, "too_close_to_tell": 3}, "mean_difference": 1.5, "mean_absolute_difference_as_percent_of_the_mean_size": 6.8, "mean_absolute_difference_in_changes_between_members_as_percent_of_their_mean_size": 24.3}, "LDA against r²SCAN+rVV10": {"on_each_member's_sign": {"agree": 4, "disagree": 0}, "on_each_pair's_order": {"agree": 3, "disagree": 0, "too_close_to_tell": 3}, "mean_difference": 0.425, "mean_absolute_difference_as_percent_of_the_mean_size": 1.9, "mean_absolute_difference_in_changes_between_members_as_percent_of_their_mean_size": 52.7}, "HSE06 against r²SCAN+rVV10": {"on_each_member's_sign": {"agree": 4, "disagree": 0}, "on_each_pair's_order": {"agree": 3, "disagree": 0, "too_close_to_tell": 3}, "mean_difference": -0.15, "mean_absolute_difference_as_percent_of_the_mean_size": 1.1, "mean_absolute_difference_in_changes_between_members_as_percent_of_their_mean_size": 29.7}}}, {"quantity": "the polar phase's e33, in C/m²", "methods_and_checks": ["DFT, for one domain at 0 K, from structures that the learned potential PET-MAD proposed. Each functional has its own relaxations. Signs are for an axis along the polarisation, as counted from the fluorite structure. This quantity wasn't checked against measurements in HfO2 or ZrO2."], "members": [{"member": "Nb", "r²SCAN+rVV10": -1.39, "r²SCAN": -1.28, "PBEsol": -1.32, "LDA": -1.45, "HSE06": -1.31}, {"member": "Ta", "r²SCAN+rVV10": -1.38, "r²SCAN": -1.27, "PBEsol": -1.32, "LDA": -1.45, "HSE06": -1.3}, {"member": "V", "r²SCAN+rVV10": -1.56, "r²SCAN": -1.48, "PBEsol": -1.48, "LDA": -2.22, "HSE06": -1.49}, {"member": "P", "r²SCAN+rVV10": -1.25, "r²SCAN": -1.19, "PBEsol": -1.18, "LDA": -1.31, "HSE06": -1.23}], "agreement": {"margin": 0.015, "all methods": {"on_each_member's_sign": {"agree": 4, "disagree": 0}, "on_each_pair's_order": {"agree": 5, "disagree": 0, "too_close_to_tell": 1}}, "r²SCAN against r²SCAN+rVV10": {"on_each_member's_sign": {"agree": 4, "disagree": 0}, "on_each_pair's_order": {"agree": 5, "disagree": 0, "too_close_to_tell": 1}, "mean_difference": 0.09, "mean_absolute_difference_as_percent_of_the_mean_size": 6.5, "mean_absolute_difference_in_changes_between_members_as_percent_of_their_mean_size": 19.1}, "PBEsol against r²SCAN+rVV10": {"on_each_member's_sign": {"agree": 4, "disagree": 0}, "on_each_pair's_order": {"agree": 5, "disagree": 0, "too_close_to_tell": 1}, "mean_difference": 0.07, "mean_absolute_difference_as_percent_of_the_mean_size": 5.0, "mean_absolute_difference_in_changes_between_members_as_percent_of_their_mean_size": 6.4}, "LDA against r²SCAN+rVV10": {"on_each_member's_sign": {"agree": 4, "disagree": 0}, "on_each_pair's_order": {"agree": 5, "disagree": 0, "too_close_to_tell": 1}, "mean_difference": -0.213, "mean_absolute_difference_as_percent_of_the_mean_size": 15.2, "mean_absolute_difference_in_changes_between_members_as_percent_of_their_mean_size": 192.6}, "HSE06 against r²SCAN+rVV10": {"on_each_member's_sign": {"agree": 4, "disagree": 0}, "on_each_pair's_order": {"agree": 5, "disagree": 0, "too_close_to_tell": 1}, "mean_difference": 0.0625, "mean_absolute_difference_as_percent_of_the_mean_size": 4.5, "mean_absolute_difference_in_changes_between_members_as_percent_of_their_mean_size": 20.2}}}, {"quantity": "the polar phase's d33 with its plane clamped, in pm/V", "methods_and_checks": ["DFT, for one domain at 0 K, from structures that the learned potential PET-MAD proposed. Each functional has its own relaxations. Signs are for an axis along the polarisation, as counted from the fluorite structure. This quantity wasn't checked against measurements in HfO2 or ZrO2."], "members": [{"member": "Nb", "r²SCAN+rVV10": -3.43, "r²SCAN": -3.14, "PBEsol": -3.43, "LDA": -3.63, "HSE06": -3.17}, {"member": "Ta", "r²SCAN+rVV10": -3.41, "r²SCAN": -3.12, "PBEsol": -3.41, "LDA": -3.61, "HSE06": -3.14}, {"member": "V", "r²SCAN+rVV10": -3.98, "r²SCAN": -3.76, "PBEsol": -3.93, "LDA": -6.77, "HSE06": -3.8}, {"member": "P", "r²SCAN+rVV10": -3.3, "r²SCAN": -3.16, "PBEsol": -3.26, "LDA": -3.48, "HSE06": -3.26}], "agreement": {"margin": 0.05, "all methods": {"on_each_member's_sign": {"agree": 4, "disagree": 0}, "on_each_pair's_order": {"agree": 3, "disagree": 2, "too_close_to_tell": 1}}, "r²SCAN against r²SCAN+rVV10": {"on_each_member's_sign": {"agree": 4, "disagree": 0}, "on_each_pair's_order": {"agree": 3, "disagree": 0, "too_close_to_tell": 3}, "mean_difference": 0.235, "mean_absolute_difference_as_percent_of_the_mean_size": 6.7, "mean_absolute_difference_in_changes_between_members_as_percent_of_their_mean_size": 25.2}, "PBEsol against r²SCAN+rVV10": {"on_each_member's_sign": {"agree": 4, "disagree": 0}, "on_each_pair's_order": {"agree": 5, "disagree": 0, "too_close_to_tell": 1}, "mean_difference": 0.0225, "mean_absolute_difference_as_percent_of_the_mean_size": 0.6, "mean_absolute_difference_in_changes_between_members_as_percent_of_their_mean_size": 9.2}, "LDA against r²SCAN+rVV10": {"on_each_member's_sign": {"agree": 4, "disagree": 0}, "on_each_pair's_order": {"agree": 5, "disagree": 0, "too_close_to_tell": 1}, "mean_difference": -0.842, "mean_absolute_difference_as_percent_of_the_mean_size": 23.9, "mean_absolute_difference_in_changes_between_members_as_percent_of_their_mean_size": 380.1}, "HSE06 against r²SCAN+rVV10": {"on_each_member's_sign": {"agree": 4, "disagree": 0}, "on_each_pair's_order": {"agree": 3, "disagree": 2, "too_close_to_tell": 1}, "mean_difference": 0.188, "mean_absolute_difference_as_percent_of_the_mean_size": 5.3, "mean_absolute_difference_in_changes_between_members_as_percent_of_their_mean_size": 37.4}}}, {"quantity": "the tetragonal phase's mean static permittivity", "methods_and_checks": ["DFT, for one domain at 0 K, from structures that the learned potential PET-MAD proposed. Each functional has its own relaxations. Against measurements, the static permittivity of stress-free cells in r²SCAN+rVV10 had errors of −31 to +145% (8 values) in HfO2 and its alloys and −11 to +27% (6 values) in ZrO2 and its alloys."], "members": [{"member": "Nb", "note": "In r²SCAN and HSE06 the tetragonal cell has distorted with the cell's own period, and only 33 to 40% of the Hf and Zr that could have eight bonds keep them. That can halve its permittivity. The other methods are in a less distorted form.", "r²SCAN+rVV10": 79.1, "r²SCAN": 31.4, "PBEsol": 86.4, "LDA": 58.0, "HSE06": 28.2}, {"member": "Ta", "note": "In r²SCAN and HSE06 the tetragonal cell has distorted with the cell's own period, and only 30 to 40% of the Hf and Zr that could have eight bonds keep them. That can halve its permittivity. The other methods are in a less distorted form. In r²SCAN+rVV10 the tetragonal cell would deform if it were wholly free, so its permittivity is only that of a held cell. The other methods weren't tested for that. The tetragonal phase's ions don't respond linearly to fields of ±1 MV/cm in r²SCAN+rVV10, so its linear values may hold only for much smaller ones.", "PBEsol": 96.1, "LDA": 69.6, "HSE06": 26.9}, {"member": "V", "note": "In r²SCAN and HSE06 the tetragonal cell has distorted with the cell's own period, and only 37% of the Hf and Zr that could have eight bonds keep them. That can halve its permittivity. The other methods are in a less distorted form. In r²SCAN+rVV10 the tetragonal cell would deform if it were wholly free, so its permittivity is only that of a held cell. The other methods weren't tested for that. The tetragonal phase's ions don't respond linearly to fields of ±1 MV/cm in r²SCAN+rVV10, so its linear values may hold only for much smaller ones.", "PBEsol": 67.9, "LDA": 47.7, "HSE06": 28.2}, {"member": "P", "note": "In r²SCAN, PBEsol and HSE06 the tetragonal cell has distorted with the cell's own period, and only 60 to 73% of the Hf and Zr that could have eight bonds keep them. That can halve its permittivity. The other methods are in a less distorted form. In r²SCAN+rVV10 the tetragonal cell would deform if it were wholly free, so its permittivity is only that of a held cell. The other methods weren't tested for that. The tetragonal phase's ions don't respond linearly to fields of ±1 MV/cm in r²SCAN+rVV10, so its linear values may hold only for much smaller ones.", "PBEsol": 45.0, "LDA": 43.6, "HSE06": 38.6}]}, {"quantity": "the monoclinic phase's mean static permittivity", "methods_and_checks": ["DFT, for one domain at 0 K, from structures that the learned potential PET-MAD proposed. Each functional has its own relaxations. Against measurements, the static permittivity of stress-free cells in r²SCAN+rVV10 had errors of −31 to +145% (8 values) in HfO2 and its alloys and −11 to +27% (6 values) in ZrO2 and its alloys."], "members": [{"member": "Nb", "r²SCAN+rVV10": 17.7, "r²SCAN": 18.1, "PBEsol": 18.7, "LDA": 17.9, "HSE06": 17.4}, {"member": "Ta", "r²SCAN+rVV10": 17.6, "r²SCAN": 17.9, "PBEsol": 18.5, "LDA": 17.7, "HSE06": 17.2}, {"member": "V", "r²SCAN+rVV10": 18.9, "r²SCAN": 19.2, "PBEsol": 19.8, "LDA": 18.7, "HSE06": 18.4}, {"member": "P", "r²SCAN+rVV10": 16.9, "r²SCAN": 17.3, "PBEsol": 17.8, "LDA": 17.0, "HSE06": 16.7}], "agreement": {"margin": 0.2, "all methods": {"on_each_member's_sign": {"agree": 4, "disagree": 0}, "on_each_pair's_order": {"agree": 5, "disagree": 0, "too_close_to_tell": 1}}, "r²SCAN against r²SCAN+rVV10": {"on_each_member's_sign": {"agree": 4, "disagree": 0}, "on_each_pair's_order": {"agree": 5, "disagree": 0, "too_close_to_tell": 1}, "mean_difference": 0.35, "mean_absolute_difference_as_percent_of_the_mean_size": 2.0, "mean_absolute_difference_in_changes_between_members_as_percent_of_their_mean_size": 6.6}, "PBEsol against r²SCAN+rVV10": {"on_each_member's_sign": {"agree": 4, "disagree": 0}, "on_each_pair's_order": {"agree": 5, "disagree": 0, "too_close_to_tell": 1}, "mean_difference": 0.925, "mean_absolute_difference_as_percent_of_the_mean_size": 5.2, "mean_absolute_difference_in_changes_between_members_as_percent_of_their_mean_size": 4.9}, "LDA against r²SCAN+rVV10": {"on_each_member's_sign": {"agree": 4, "disagree": 0}, "on_each_pair's_order": {"agree": 5, "disagree": 0, "too_close_to_tell": 1}, "mean_difference": 0.05, "mean_absolute_difference_as_percent_of_the_mean_size": 0.8, "mean_absolute_difference_in_changes_between_members_as_percent_of_their_mean_size": 19.7}, "HSE06 against r²SCAN+rVV10": {"on_each_member's_sign": {"agree": 4, "disagree": 0}, "on_each_pair's_order": {"agree": 5, "disagree": 0, "too_close_to_tell": 1}, "mean_difference": -0.35, "mean_absolute_difference_as_percent_of_the_mean_size": 2.0, "mean_absolute_difference_in_changes_between_members_as_percent_of_their_mean_size": 16.4}}}]}